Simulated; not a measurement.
{"formula": "HfTaMn2", "space_group": "P4/mmm", "property": "surface energy and work function", "of": {"face": "(1 0 0)", "termination": "half a plane of Mn, with HfTa at 1.55 Å beneath it as cut"}, "method": {"name": "r²SCAN on a slab", "program": "dft"}, "notes": ["The cut leaves half of one plane on each side, and a face that ends in a whole plane can have very different values.", "The slab is bare and stoichiometric. A learned potential (PET-OMat) chose its cut and starting positions, from which r²SCAN relaxed it.", "The values leave out spin–orbit coupling.", "The remaining notes are on the crystal's structure and ground state.", "r²SCAN can give a metal moments that are too large, or that the real one lacks, and can choose the wrong order."], "caution": "Some of these results are doubtful; see the notes after them.", "values": {"surface_energy_J_per_m2": null, "work_function_eV": null}, "structure": {"cell": {"a": 3.089, "c": 6.212}, "sites": [["Hf", "1a", 0, 0, 0], ["Ta", "1b", 0, 0, 0.5], ["Mn", "2h", 0.5, 0.5, 0.262]], "relaxed_in": "r²SCAN", "starting_structure": "a calculated one from the Alexandria database", "slab": {"atoms": 32, "thickness_A": 12.4, "surface_cell": {"a": 3.09, "b": 12.42, "gamma": 90.0}}}, "ground_state": {"method": "r²SCAN", "program": "dft", "energy_above_hull_meV_per_atom": 100, "magnetic_order": "ferromagnetic"}, "notes_on_the_results": {"notes": ["The slab, or the cell that it's set against, may not have kept the crystal's state of spins and orbitals. So its figures are unreliable, and none is given as a value.", "The cut breaks 20.8 Hf–Mn (2.72 Å), 20.8 Ta–Mn (2.64 Å), 10.4 Mn–Mn (3.09 Å), 5.2 Hf–Hf (3.09 Å) and 5.2 Ta–Ta (3.09 Å) bonds per nm², for the two new faces together."], "on_the_method": {"known_error": "None applies, since it gives no value."}}, "run_times": {"this_property": ["The learned potential PET-OMat, first guess at the structure, which DFT may not use (4 atoms): 5 s on 4 vCPUs (AMD EPYC).", "The learned potential PET-OMat, screening and relaxations of candidate slabs, 3 runs (at most 96 atoms): from 22 s (1 face) to 71 s (14 faces) on 16 vCPUs (Intel Xeon), summing to 2.1 min.", "r²SCAN relaxation in a fixed cell, 5 runs (spin-polarised, cell with vacuum): from 40 s (8 atoms, 144 k-points, 5 steps) to 4.9 min (32 atoms, 36 k-points, 8 steps) on 16 vCPUs (Intel Xeon), summing to 14 min.", "r²SCAN single point, 4 runs (spin-polarised): from 61 s (4 atoms, 3,564 k-points) to 3.1 min (4 atoms, 3,456 k-points) on 4 vCPUs (Intel Xeon), summing to 7.6 min.", "r²SCAN single point, 6 runs (spin-polarised): from 41 s (8 atoms, 1,728 k-points) to 4.8 min (32 atoms, 72 k-points, cell with vacuum) on 16 vCPUs, summing to 12 min.", "Together these used 7.9 vCPU-hours.", "These runs were for 5 cuts of its faces together."]}}